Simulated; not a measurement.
{"material": "amorphous Ge₄₉Te₂₉Se₂₂", "nominal_atomic_percent": {"Ge": 49.0, "Se": 22.0, "Te": 29.0}, "how_its_cells_were_made": "A learned potential (a NEP) cooled 6 melts of about 100 atoms (starting temperature 1200 K) at 0.7 K/ps, under 0.3 GPa, and another, PET-MAD, annealed them. VASP, in r²SCAN+rVV10 without spin, then relaxed each glass's atoms and volume at 0 K. The melts were cooled under a load, which was chosen to bring six trial glasses near their measured densities. So fast a quench leaves more disorder than a real glass has, and the composition may really crystallise or unmix.", "cells": 6, "density": {"method": "The volume that VASP's r²SCAN+rVV10 gave after the learned potential's quench.", "known_error": "It was about 4% under the measured density in 32 chalcogenide glasses and films.", "g_per_cm3": 5.22}, "thermal_conductivity": {"method": "Calculated by the harmonic theory of Allen and Feldman, in r²SCAN+rVV10 without spin, by our plane-wave PAW DFT code. That relaxed each cell's atoms again at its volume, to 0.003 eV/Å, and found its force constants by perturbation theory, at 300 eV and Γ. They were interpolated to 4×4×4 wavevectors, with the long-ranged forces of the Born charges. Those forces are left out in cells 1, 3, 4 and 5, and the levels there are smeared by 0.05 eV. A mode's diffusivity sums its couplings to the others by the heat flux, and we gave that sum's delta function a Gaussian's standard deviation of 0.35 to 0.38 meV, which is four spacings of the lower half of the modes. The modes have Bose–Einstein statistics, and the structure is frozen at every temperature. Anharmonicity, the long free paths of sound waves, any electrons' heat and a film's interfaces are left out.", "known_error": "It usually reads low, and it failed its check on changes. For about 35 chalcogenide glasses and films at room temperature, it gave a median of about 0.75 of the measured value, and 0.6 to 1.15 for eight in ten. Most bulk selenides read about 0.7, as did Ge₂Sb₂Te₅, the best-measured film, while one laboratory's films and two Te-rich glasses mostly read high. It followed the changes among bulk Ge–Ga–Se glasses, but among like tellurides it did worse than assuming none. Other temperatures are unchecked, and many such glasses soften or crystallise below 600 K.", "numerical_tests": "In tests on about ten chalcogenide cells, another k-point moved the value at 300 K by up to 4%, and the recommended 500 eV by about 1% at most. Leaving out the Born charges' forces lowered it by 2 to 6%. VASP's force constants, with our own sum, gave 7% more in one cell. Twice the atoms moved GeSe₂'s by −1 ± 3%.", "at_300_k_w_per_m_k": 0.178, "its_standard_error_over_the_cells": 0.004, "by_cell_at_300_k_w_per_m_k": {"1": 0.163, "2": 0.177, "3": 0.191, "4": 0.173, "5": 0.179, "6": 0.185}, "thermal_diffusivity_at_300_k_mm2_per_s": 0.128, "by_temperature_w_per_m_k": {"100 K": 0.162, "150 K": 0.171, "200 K": 0.175, "250 K": 0.177, "300 K": 0.178, "400 K": 0.179, "500 K": 0.18, "600 K": 0.18}, "notes_on_the_results": {"cautions": ["Cell 5: Its response to a field was very uneven, or off by over 10% by the program's estimate, so it was run again without the field."]}}, "minimum_thermal_conductivity": {"method": "Cahill and Pohl's formula, for comparison, with the speeds of sound from Voigt's averages of VASP's r²SCAN+rVV10 elastic constants. For those a learned potential proposed how the ions follow a strain.", "known_error": "It reads high. For about 35 chalcogenides, the value at 300 K was a median 1.3 times the measured one, and 1.1 to 2.1 for eight in ten. Such cells' Young's moduli average about 14% under the measured ones, so the speeds are probably a little low.", "longitudinal_and_transverse_speeds_km_per_s": [2.67, 1.49], "at_300_k_w_per_m_k": 0.33, "at_high_temperature_w_per_m_k": 0.34}, "thermodynamics": {"method": "Our harmonic sums over the same r²SCAN+rVV10 modes of our DFT code, at constant volume.", "known_error": "They weren't checked against measurements. They leave out anharmonicity, expansion, the glass transition and the configurational entropy.", "heat_capacity_j_per_g_k": {"100 K": 0.207, "150 K": 0.24, "200 K": 0.255, "250 K": 0.262, "300 K": 0.267, "400 K": 0.271, "500 K": 0.273, "600 K": 0.275}, "vibrational_entropy_at_300_k_j_per_k_and_mole_of_atoms": 43.0, "zero_point_energy_mev_per_atom": 23.3}, "vibrations": {"method": "Our sums over the same harmonic r²SCAN+rVV10 modes and Allen–Feldman diffusivities of our DFT code, with the cells pooled. A participation ratio is 1 where all atoms share a mode's energy equally.", "known_error": "They weren't checked against measurements. In four cells of various glasses, VASP's wavenumbers agreed within about 5 cm⁻¹ (root mean square). So small a cell describes the lowest band poorly, and overstates a localised mode's participation ratio.", "columns": ["per cent of the modes", "their mean diffusivity in mm²/s", "per cent of the conductivity at 300 K", "their mean participation ratio at Γ", "per cent of the infrared intensity at Γ, by the Born charges of cells 2 and 6"], "by_wavenumber_per_cm": {"0 to 20": [1.5, 0.664, 8.0, 0.29, 0.6], "20 to 40": [7.7, 0.328, 20.6, 0.45, 2.6], "40 to 60": [12.3, 0.236, 23.5, 0.47, 4.3], "60 to 80": [13.4, 0.177, 19.1, 0.48, 6.3], "80 to 100": [11.2, 0.125, 11.2, 0.43, 7.9], "100 to 120": [7.1, 0.079, 4.5, 0.3, 8.5], "120 to 140": [6.5, 0.066, 3.4, 0.24, 12.8], "140 to 160": [6.6, 0.051, 2.6, 0.23, 11.7], "160 to 180": [7.5, 0.044, 2.5, 0.21, 12.1], "180 to 200": [6.8, 0.036, 1.9, 0.18, 10.5], "200 to 220": [6.6, 0.027, 1.3, 0.15, 8.9], "220 to 240": [5.6, 0.021, 0.9, 0.11, 5.1], "240 to 260": [3.5, 0.012, 0.3, 0.08, 4.4], "260 to 280": [2.4, 0.008, 0.1, 0.06, 2.5], "280 to 300": [1.2, 0.003, 0.0, 0.05, 1.3], "300 to 320": [0.1, 0.0, 0.0, 0.03, 0.5]}}, "run_times": ["r²SCAN+rVV10 relaxation, perturbation theory and Allen–Feldman sums in our DFT code, 4 runs (100 atoms): 865 to 1,065 s each on 16 vCPUs (AMD EPYC).", "r²SCAN+rVV10 relaxation, perturbation theory with a field and Allen–Feldman sums in our DFT code, 3 runs (100 atoms): 748 to 1,187 s each on 16 vCPUs (AMD EPYC)."]}